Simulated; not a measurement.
{"formula": "Bi2Mo2O9", "space_group": "P2_1/c", "property": "relaxed structure and ground state", "method": {"name": "PBEsol", "program": "dft", "in_general": "The crystal is relaxed with density functional theory in a plane-wave PAW code, using PBEsol, a GGA functional, with spin. DFT starts from a learned potential's guess (PET-MAD or PET-OMat) where that lies near the starting structure, and from the starting structure too where the guess goes far. A few collinear magnetic orders are tried wherever a moment survives, and the relaxation keeps the starting symmetry unless such an order lowers it. All this is at 0 K, for perfectly ordered crystals, without zero-point energy, spin–orbit coupling, a Hubbard U or long-range dispersion forces.", "caveats": ["Spin–orbit coupling, which is left out, may narrow this gap. In our tests on 266 insulators with bismuth, pooled over methods from PBE and r²SCAN to hybrids and G₀W₀, it took 0.45 eV off the gap in the median, and up to 1.7."]}, "structure": {"cell": {"a": 11.811, "b": 10.797, "c": 16.734, "beta": 134.54}, "sites": [["Bi", "4e", 0.0014, 0.1226, 0.2431], ["Bi", "4e", 0.3384, 0.623, 0.2526], ["Bi", "4e", 0.3467, 0.6236, 0.6029], ["Bi", "4e", 0.3535, 0.1213, 0.5984], ["Mo", "4e", 0.0055, 0.6241, 0.9224], ["Mo", "4e", 0.0062, 0.6306, 0.5895], ["Mo", "4e", 0.3271, 0.6241, 0.9165], ["Mo", "4e", 0.3359, 0.1311, 0.9195], ["O", "4e", 0.0824, 0.2397, 0.6802], ["O", "4e", 0.0854, 0.5059, 0.9004], ["O", "4e", 0.0973, 0.0098, 0.9091], ["O", "4e", 0.099, 0.7464, 0.6969], ["O", "4e", 0.1366, 0.21, 0.0366], ["O", "4e", 0.1484, 0.0512, 0.5975], ["O", "4e", 0.1552, 0.5656, 0.6013], ["O", "4e", 0.1705, 0.6888, 0.0586], ["O", "4e", 0.2038, 0.5164, 0.8053], ["O", "4e", 0.215, 0.2528, 0.8989], ["O", "4e", 0.2188, 0.7458, 0.9105], ["O", "4e", 0.2224, 0.0103, 0.8194], ["O", "4e", 0.4293, 0.5438, 0.0425], ["O", "4e", 0.4435, 0.0639, 0.055], ["O", "4e", 0.455, 0.6947, 0.907], ["O", "4e", 0.4572, 0.1869, 0.9027], ["O", "4e", 0.4704, 0.7378, 0.7533], ["O", "4e", 0.4729, 0.0075, 0.7477]], "relaxed_in": "PBEsol", "starting_structure": "a measured one from the Crystallography Open Database", "before_relaxation": {"space_group": "P2_1/c", "cell": {"a": 11.899, "b": 10.813, "c": 16.86, "beta": 134.76}, "sites": [["Bi", "4e", 0.0027, 0.1232, 0.2441], ["Bi", "4e", 0.3408, 0.6228, 0.253], ["Bi", "4e", 0.345, 0.6229, 0.6033], ["Bi", "4e", 0.3566, 0.1209, 0.6002], ["Mo", "4e", 0.0053, 0.625, 0.9216], ["Mo", "4e", 0.0079, 0.6272, 0.5893], ["Mo", "4e", 0.3301, 0.623, 0.9173], ["Mo", "4e", 0.3365, 0.1321, 0.9209], ["O", "4e", 0.075, 0.241, 0.674], ["O", "4e", 0.079, 0.505, 0.899], ["O", "4e", 0.091, 0.006, 0.907], ["O", "4e", 0.098, 0.74, 0.694], ["O", "4e", 0.137, 0.2, 0.038], ["O", "4e", 0.143, 0.056, 0.595], ["O", "4e", 0.158, 0.563, 0.605], ["O", "4e", 0.168, 0.687, 0.056], ["O", "4e", 0.211, 0.512, 0.808], ["O", "4e", 0.214, 0.249, 0.899], ["O", "4e", 0.22, 0.743, 0.909], ["O", "4e", 0.227, 0.011, 0.823], ["O", "4e", 0.432, 0.546, 0.044], ["O", "4e", 0.436, 0.066, 0.053], ["O", "4e", 0.449, 0.692, 0.903], ["O", "4e", 0.453, 0.187, 0.903], ["O", "4e", 0.467, 0.739, 0.752], ["O", "4e", 0.472, 0.007, 0.745]]}}, "values": {"volume_Å3_per_atom": 14.63, "density_g_per_cm3": 6.58, "formation_energy_eV_per_atom": -1.77, "band_gap_eV": 2.6, "least_direct_gap_eV": 2.64, "magnetic_order": "none"}, "measured": ["The calculation began from the structure of COD 1529758 (Chen and Sleight, Journal of Solid State Chemistry, 1986)."], "notes_on_the_results": {"notes": ["Relaxed Bi₂Mo₂O₉: space group P2_1/c, 104 atoms in the primitive cell, 14.63 Å³ per atom, 6.58 g/cm³", "Neighbours: Bi1 has 8 O at 2.36 to 2.50 Å [BiO₈ square antiprism]. Bi2 and Bi3 have 8 O at 2.16 to 2.81 Å. Bi4 has 8 O at 2.19 to 2.86 Å. Mo1, Mo2, Mo3 and Mo4 have 4 O at 1.74 to 1.80 Å [MoO₄ tetrahedron, angles 105 to 118°]. O1, O7, O9, O13 and O16 have 1 Mo at 1.75 to 1.77 Å and 1 Bi at 2.33 to 2.48 Å (Mo–O–Bi 133 to 143°). O2, O3, O10, O11 and O14 have 1 Mo at 1.77 to 1.80 Å and 2 Bi (1 at 2.39 to 2.48 and 1 at 2.71 to 2.86 Å). O4, O6, O8, O12 and O15 have 1 Mo at 1.78 to 1.80 Å and 2 Bi at 2.44 to 2.73 Å. O5 has 1 Mo at 1.74 Å and 1 Bi at 2.69 Å (Mo–O–Bi 131°). O17 and O18 have 3 Bi at 2.16 to 2.21 Å. The shortest Bi–Bi distance is 3.56 Å, Bi–Mo 3.78 Å and Mo–Mo 3.80 Å.", "Formation energy: −1.770 eV per atom, from rhombohedral Bi (space group R-3m), bcc Mo (space group Im-3m) and O₂ molecules.", "Magnetism: no moments survive from a start with parallel spins.", "Band gap (PBEsol): 2.60 eV, indirect, from the zone-boundary point k = (0, 0, 0.5) to a point near k = (0.5, 0, −0.33). The least direct gap is 2.64 eV, at a point near k = (0.09, 0, 0.2). Spin–orbit coupling, which is left out, may narrow this gap. In our tests on 266 insulators with bismuth, pooled over methods from PBE and r²SCAN to hybrids and G₀W₀, it took 0.45 eV off the gap in the median, and up to 1.7. Here k is in the reciprocal axes of the conventional cell."]}, "run_times": {"this_calculation": ["The learned potential PET-MAD, first guess at the structure, which DFT may not use (104 atoms): 50 s on 4 vCPUs (AMD EPYC).", "PBEsol single point, 2 runs (104 atoms): 41 s (8 k-points, spin-polarised) and 99 s (36 k-points) on 16 vCPUs.", "PBEsol relaxation (104 atoms, 8 k-points, 8 steps): 55 s on 16 vCPUs (Intel Xeon).", "PBEsol single point with band energies, 4 runs (104 atoms, 8 k-points): from 43 s (bands at 10 k-points) to 75 s (bands at 47 k-points) on 16 vCPUs, summing to 4.1 min.", "Together these used 2.0 vCPU-hours."]}}